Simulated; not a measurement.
{"fragment": "Si2H6", "formula": "Si2H6", "covered_by": "I*, 8 in the cell, or 5.9 a nm²", "face": "C54-TiSi₂(111)", "about": "Part of a network of reactions for the thermal atomic layer deposition of TiSi2 on itself. The slab was cut from the crystal at rev-vdW-DF2's lattice (a = 4.805, b = 8.267, c = 8.541 Å), and is 6.9 Å thick, with its lowest 42% of atoms held and Si outermost. In rev-vdW-DF2 it had the lowest surface energy of 26 endings of 9 low-index faces that aren't polar, each in its smallest cell, at chemical potentials midway between those of the film's equilibria with its two neighbouring solids. In rev-vdW-DF2's tests of this slab with Cl, CO and an adatom, a finer k-mesh than the energies' moved an energy of adsorption by up to 0.01 eV (1.1%), a wider cell (where the site was the same) by 0.006 eV (0.5%), and more held layers by 0.04 eV (3.5%), where the percentages are of those energies' mean size. The film is taken to be this form of the crystal, though it may grow in another, or be amorphous.", "method": "Plane-wave PAW DFT in our DFT code. rev-vdW-DF2 made the structures and vibrations, from starts that learned potentials proposed, and r²SCAN+rVV10, optB88-vdW and RPBE are single points on those structures. optB88-vdW is close kin to rev-vdW-DF2, so their agreement shows little. RPBE has no dispersion, so it binds large fragments too weakly, to the slab and to each other. A star marks what is adsorbed. Energies are electronic, with no zero-point energy unless they say so. PET-MAD ran with D3 dispersion. The slab is Ti24Si48, with its lowest 30 atoms held, in a cell of 1.36 nm² by 27.5 Å, with a dipole correction. Its k-mesh is 2×2 shifted for structures and 3×3 for energies, which are extrapolated from a Gaussian smearing of 0.2 eV. Each energy had a search for lower electronic states. rev-vdW-DF2's also tested for a magnet, and the other methods have spin only where it found one. In a bond or a structure the slab's atoms are marked (s) and the layer's (l), and z is from the slab's highest atom under the layer alone. Atoms count as bonded within 1.22 times the sum of their covalent radii plus 0.1 Å, and hollows of different stacking aren't told apart. Wavenumbers are with the slab held still, so by the reduced mass the stretch of a bond to one of its atoms is too low, by up to about half where that atom is much the lighter. The layer is held still too, so the stretch of a heavy atom's bond to one of its light atoms can be several times too low. The layer's copies are spectators, and whatever the equation names is added to them. Every structure has that same count, which stay whole on the slab but are arranged anew, and its energy is taken against the layer alone, as its own search arranged it, which needn't be the lowest way. What is added can squeeze the spectators into the rest of a small cell, which can cost more than on a wide face at this coverage. Only a metal atom that is added, bare or in a complex, may bond to spectators, and not if one of its ligands is their like. Any other bond to one counts as another species, and so as another step. Whether such a layer would form, or last at a process's temperature, isn't tested here.", "the_layer_alone_in_rev-vdW-DF2": {"copies_by_their_bonds": {"I to 1 Si and 1 Ti": 6, "I to 1 Si": 2}}, "known_errors": ["Against 9 binding energies of H, O and small molecules on Ru, Rh and Ir, derived from measurements, the mean absolute error was 0.33 eV (29% of the mean size) in rev-vdW-DF2, 0.49 (43%) in r²SCAN+rVV10, 0.33 (29%) in optB88-vdW and 0.29 (25%) in RPBE. In rev-vdW-DF2, all of them were too strong. RPBE's error is mostly that of NH₃ and two alkanes, which it binds too weakly or not at all. In rev-vdW-DF2, 7 differences between them of over 0.2 eV (0.61 on average) were 25% off, and 100% had the right sign. So rev-vdW-DF2 missed our pass mark (0.2 eV and 25%, with differences under 50% off and 85% right in sign). Trends between faces are barely tested. No measured case had a halogen, a precursor or a large ligand, or was on Mo or a compound.", "That check is of clean faces. Among spectators only two values were checked, water's binding among O on Ru and CO's barrier to burning among O on Rh (with 0.44 of a layer, against the measured 0.5), and the mean absolute error was 0.18 eV (20% of the mean size) in rev-vdW-DF2, 0.33 (37%) in r²SCAN+rVV10, 0.18 (21%) in optB88-vdW and 0.27 (30%) in RPBE. These are too few for a pass.", "A lower arrangement may exist. A fragment that is no step's reactant has seldom had such a start.", "Of 161 random states and tops on covered faces, a search twice as long from another seed found one lower by over 0.1 eV for 29 (18%), by 1.12 eV at most, and only a higher one for 25. It found one for 1 of the 2 that had none.", "In 14 random cases with no spin in the narrower cells, VASP's r²SCAN+rVV10 gave the saddles' heights over their two ends within 0.008 eV of this program's on average (1.0% of their mean size), and 0.04 eV at worst."], "search": "The learned potential PET-MAD relaxed 112 starts, and then 144 changes to the lowest. The starts brought the free molecule down onto the layer or into a hole in it, or took its poses from the clean face, so a lower form may lie behind a barrier. Some were set aside, as it broke up (9 starts); one of the slab's atoms left its site (2 starts); a spectator rose out of contact with the slab (1 start). Another learned potential relaxed the lowest again. DFT relaxed 6 of the proposed structures.", "reaction": "Si2H6(g) → Si2H6*", "its_energy_eV": {"covered": {"rev-vdW-DF2": -0.39, "r²SCAN+rVV10": -0.33, "optB88-vdW": -0.5, "RPBE": 0.38, "range": "0.88 eV, 220% of their mean size (0.17 eV without RPBE)", "signs": "differ, but only by RPBE's"}, "clean": {"rev-vdW-DF2": -0.58, "r²SCAN+rVV10": -0.6, "optB88-vdW": -0.52, "RPBE": 0.21}}, "rise_from_the_clean_face_eV": {"rev-vdW-DF2": 0.19, "r²SCAN+rVV10": 0.28, "optB88-vdW": 0.01, "RPBE": 0.16, "range": "0.27 eV, 169% of their mean size (0.27 eV without RPBE)", "signs": "too near zero to tell"}, "entrance": {"about": "A rough estimate of what it costs to get through the layer. PET-MAD pressed the molecule through the layer onto the slab and lifted it off in several ways, and DFT relaxed only the highest point of the lowest one or two, with the height of its centre held and springs that keep its bonds from stretching far, which can raise it. A point whose layer then moved by over 0.8 Å is passed over, so the easiest way in may be lower. It lay 3.8 Å from the slab. That is no saddle, it includes any rearranging of the layer, and the factor has no entropy. The layer moved by up to 0.4 Å in that relaxation, so a point further in may lie higher.", "above_the_free_molecule_eV": {"rev-vdW-DF2": 0.19, "r²SCAN+rVV10": 0.31, "optB88-vdW": 0.05, "RPBE": 0.52, "range": "0.47 eV, 176% of their mean size (0.26 eV without RPBE)", "signs": "agree"}, "°C": [200, 300, 400], "log10_Boltzmann_factor": {"rev-vdW-DF2": [-2.0, -1.7, -1.4], "r²SCAN+rVV10": [-3.3, -2.7, -2.3], "optB88-vdW": [-0.5, -0.4, -0.4], "RPBE": [-5.5, -4.6, -3.9], "range": [5.0, 4.2, 3.5], "range_without_RPBE": [2.8, 2.3, 1.9]}}, "in_rev-vdW-DF2": {"bonded": "it lies clear of the slab", "bonded_on_the_clean_face": "Si to 1 Si and 1 Ti; H to 1 Si and 1 Ti", "bonds_to_the_slab_Å": "none, and the nearest contact is 2.75 Å", "own_bonds_Å": {"Si1–H2": 1.49, "Si1–H3": 1.5, "Si1–H4": 1.5, "Si1–Si5": 2.35, "Si5–H6": 1.49, "Si5–H7": 1.49, "Si5–H8": 1.5}, "bader_charge_e": -0.03, "bader_charges_e": {"Si1": 1.91, "H2": -0.65, "H3": -0.65, "H4": -0.65, "Si5": 1.95, "H6": -0.65, "H7": -0.65, "H8": -0.65}, "work_function_eV": {"the_layer_alone": 4.99, "with_it": 5.0}, "wavenumbers_cm-1": "34 47 58 61 76 123 175 363 371 417 602 606 804 880 900 903 918 923 2094 2137 2144 2151 2153 2158", "to_the_nearest_spectators_Å": ["H2–I(l) 3.46", "Si5–I(l) 3.97", "H6–I(l) 4.04"], "structure_Å": "Si1 0.00 0.00 3.50; H2 -1.00 -1.10 3.60; H3 0.30 0.23 2.05; H4 -0.61 1.25 4.04; Si5 1.94 -0.55 4.70; H6 2.60 -1.76 4.12; H7 2.91 0.58 4.70; H8 1.56 -0.86 6.12; I(l) -2.88 -3.76 2.41; I(l) 3.82 0.36 1.33; I(l) 5.14 -3.59 1.56"}, "notes": ["Si2H6* is bound differently on the clean face (Si to 1 Si and 1 Ti; H to 1 Si and 1 Ti), so the two faces' values are of unlike states."], "doubts": ["Some of these results are doubtful; see the notes after them."], "notes_on_the_results": {"doubts": ["In rev-vdW-DF2 2 of 5 starts of Si2H6* on the clean face didn't stay as they were. The lowest of those became SiH3SiH2* + H*, 0.02 eV below the given state, which may be short-lived."]}, "run_times": ["a search for a fragment's layers with the learned potential PET-MAD (90 atoms): 1,979 s on 16 vCPUs (AMD EPYC).", "anneals by molecular dynamics, and relaxations with a learned potential, and not DFT (80 atoms): 102 s on one shared H100.", "relaxations with a learned potential, and not DFT, 2 runs (80 to 88 atoms): 1 to 3 s each on one shared H100.", "rev-vdW-DF2 relaxation of a slab in our DFT code, 11 runs (80 to 88 atoms): 49 to 703 s each on 16 vCPUs (AMD EPYC, Intel Xeon).", "rev-vdW-DF2 single point on a slab in our DFT code, with a search for lower electronic states, 5 runs (80 to 88 atoms): 53 to 306 s each on 16 vCPUs (AMD EPYC, Intel Xeon).", "a search for a fragment's poses with the learned potential PET-MAD (80 atoms): 400 s on 16 vCPUs (AMD EPYC).", "a search for a fragment's poses among spectators with the learned potential PET-MAD (88 atoms): 1,280 s on 16 vCPUs (Intel Xeon).", "r²SCAN+rVV10 single point on a slab in our DFT code, with a search for lower electronic states, 3 runs (80 to 88 atoms): 117 to 207 s each on 16 vCPUs (AMD EPYC, Intel Xeon).", "optB88-vdW single point on a slab in our DFT code, with a search for lower electronic states, 3 runs (80 to 88 atoms): 116 to 353 s each on 16 vCPUs (Intel Xeon).", "RPBE single point on a slab in our DFT code, with a search for lower electronic states, 3 runs (80 to 88 atoms): 54 to 85 s each on 16 vCPUs (AMD EPYC, Intel Xeon).", "rev-vdW-DF2 force constants of an adsorbate by finite differences in our DFT code, 2 runs (88 atoms): 266 to 405 s each on 16 vCPUs (AMD EPYC).", "rev-vdW-DF2 relaxation with a molecule's height held in our DFT code, with the learned potential PET-MAD choosing the steps, 2 runs (88 atoms): 86 to 111 s each on 16 vCPUs (AMD EPYC)."]}